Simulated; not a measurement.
{"formula": "Ba2TiSe4", "space_group": "Pnma", "property": "effective masses", "method": {"name": "r²SCAN+rVV10 without spin–orbit coupling or phonons, as the bare bands' conductivity masses, averaged over each edge's carriers at 300 K", "program": "The DFT code and BoltzTraP2 26.3.1", "known_error": "In our tests against HSE06 with spin–orbit coupling, r²SCAN's mean masses were 8% off for the electrons of 12 semiconductors and 13% off for the holes of nine, which were mostly too light."}, "notes": ["A carrier's mass is the harmonic mean over directions.", "The distance to the next band is the least at one k-point, among the states within 0.1 eV of the edge.", "A density-of-states mass gives the effective density of states at 300 K, and can lie under the conductivity mass where a band isn't parabolic.", "The remaining notes are on the crystal's structure and ground state.", "The gap in r²SCAN+rVV10 is typically 20 to 30% too narrow, by our tests."], "caution": "The crystal's structure or ground state is in some doubt; see the notes after the results.", "values": {"electron_mass_mₑ": 1.4, "electron_masses_by_direction_mₑ": {"along a": 1.0, "along b": 1.5, "along c": 2.1}, "electron_density_of_states_mass_mₑ": 1.2, "effective_density_of_conduction_states_at_300_K_per_cm3": 3.5e+19, "conduction_bottom_at": "Γ", "distance_to_the_next_conduction_band_eV": 0.06, "hole_mass_mₑ": 0.88, "hole_masses_by_direction_mₑ": {"along b": 0.42, "along a": 1.9, "along c": 2.2}, "hole_density_of_states_mass_mₑ": 1.1, "effective_density_of_valence_states_at_300_K_per_cm3": 3e+19, "valence_top_at": "Γ", "distance_to_the_next_valence_band_eV": 0.01}, "structure": {"cell": {"a": 9.431, "b": 7.07, "c": 12.819}, "sites": [["Ba", "4c", 0.0262, 0.25, 0.1695], ["Ba", "4c", 0.3704, 0.25, 0.9184], ["Ti", "4c", 0.2724, 0.25, 0.573], ["Se", "4c", 0.0226, 0.25, 0.9054], ["Se", "4c", 0.1915, 0.25, 0.398], ["Se", "8d", 0.1648, 0.5114, 0.6519]], "relaxed_in": "r²SCAN+rVV10", "starting_structure": "a guess, made by putting other elements into another crystal's structure, and relaxing or resizing it with learned potentials"}, "ground_state": {"method": "r²SCAN+rVV10", "program": "dft", "energy_above_hull_meV_per_atom": 10, "magnetic_order": "none"}, "notes_on_the_results": {"notes": ["The remaining notes are on the crystal's structure and ground state.", "The crystal lies 10 meV per atom above another structure of this formula, one from Alexandria in space group P2_1/m."]}, "run_times": {"this_property": ["r²SCAN+rVV10 single point with band energies, 6 runs (28 atoms, 12 k-points): from 27 s (bands at 20 k-points) to 4.8 min (bands at 320 k-points) on 16 vCPUs (Intel Xeon), summing to 13 min.", "BoltzTraP2, band interpolation and Boltzmann transport (28 atoms, 15 bands, 361 irreducible k-points): 8 s on 4 vCPUs (AMD EPYC).", "Together these used 3.6 vCPU-hours."]}}